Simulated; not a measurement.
{"formula": "Rb3Al2(PO4)3", "space_group": "Cmc2_1", "property": "band gap under pressure", "method": {"name": "r²SCAN, from cells of slightly less and more volume with the shape and atoms relaxed, at 0 K", "program": "dft", "known_error": "In our tests of r²SCAN on nine mostly stiff crystals without moments, the gap's dE/d ln V was on average 1.0 eV from the measured one and its dE/dP 7 meV per GPa, though a soft crystal's error per GPa can be many times that."}, "notes": ["The remaining notes are on the crystal's structure and ground state.", "A real form can lie above another if it is made at high pressure or temperature. DFT can also misrank two forms, as r²SCAN puts rutile above anatase, and hcp Co above bcc.", "The gap in r²SCAN is typically 20 to 30% too narrow, by our tests."], "caution": "The crystal's structure or ground state is in some doubt; see the notes after the results.", "structure": {"cell": {"a": 17.154, "b": 8.56, "c": 8.904}, "sites": [["Rb", "4a", 0, 0.1457, 0], ["Rb", "8b", 0.1137, 0.4482, 0.307], ["Al", "8b", 0.1675, 0.1565, 0.6539], ["P", "4a", 0, 0.2704, 0.5912], ["P", "8b", 0.2053, 0.1687, 0.9912], ["O", "4a", 0, 0.1938, 0.4387], ["O", "4a", 0, 0.4468, 0.5887], ["O", "8b", 0.0713, 0.2108, 0.6893], ["O", "8b", 0.1541, 0.3068, 0.0186], ["O", "8b", 0.1688, 0.0195, 0.059], ["O", "8b", 0.2111, 0.3115, 0.5561], ["O", "8b", 0.2181, 0.1332, 0.8221]], "relaxed_in": "r²SCAN", "starting_structure": "a measured one from the Crystallography Open Database"}, "values": {"gap_slope_with_pressure_meV_per_GPa": 106, "gap_slope_with_log_volume_eV": -3.3, "least_direct_gap_slope_with_log_volume_eV": -3.31, "hydrostatic_bulk_modulus_GPa": 31.0}, "ground_state": {"method": "r²SCAN", "program": "dft", "energy_above_hull_meV_per_atom": 6, "band_gap_eV": 5.19, "magnetic_order": "none"}, "notes_on_the_results": {"notes": ["With 2% less and more volume (steps of 0.02 in ln V), and the shape and atoms relaxed, the pressure changes by +0.64 and −0.60 GPa, which is a bulk modulus of 31.0 GPa. Each 1% of volume changes a by 0.11%, b by 0.78% and c by 0.11%.", "The r²SCAN gap changes by +67 meV when squeezed and by −65 meV when stretched, so dE/d ln V is −3.30 eV and dE/dP is 106.4 meV per GPa.", "The gap stays direct, so the least direct gap has nearly the same slope.", "The remaining notes are on the crystal's structure and ground state.", "The crystal lies 6 meV per atom above another structure of this formula, one built by analogy with a form of Tl₃Al₂P₃O₁₂, in space group Pnma."]}, "run_times": {"this_property": ["r²SCAN relaxation in a fixed cell, 6 runs (40 atoms, 72 k-points): from 57 s (2 steps) to 2.1 min (6 steps) on 16 vCPUs (Intel Xeon), summing to 8.6 min.", "r²SCAN single point with band energies, 3 runs (40 atoms, 3×3×3 k-mesh, bands at 24 k-points): 25 to 29 s each on 16 vCPUs (Intel Xeon), summing to 82 s.", "Together these used 2.7 vCPU-hours."]}}